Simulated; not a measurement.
{"formula": "Sc2MgRh4Ga", "space_group": "R-3m", "property": "relaxed structure and formation energy", "method": {"name": "r²SCAN", "program": "dft", "known_error": "On alloys and other crystals with few anions or none in our tests, it missed measured formation enthalpies by 0.05 eV per atom and volumes by 1.5% on average. Its competing phases and elements may have used any of our builds. Put on one zero, their energies agreed within 0.13 meV per atom in nine of ten, but about one magnetic run in fifty ended in another state."}, "notes": ["A learned potential took the relaxation's first steps, and DFT finished it. No distortion of lower symmetry was looked for, except any that an order of spins or orbitals brings, so the crystal may be unstable against one.", "The hull is built from a list of measured and predicted phases of these elements, in the same method. Most of those were relaxed by a learned potential and then loosely by DFT, which in a few left the potential's cell as it was.", "In our tests the cohesive energies of 22 transition metals missed by 0.4 eV per atom on average, and a compound carries its elements' errors in proportion.", "The states at the Fermi level are averaged over about 0.1 eV.", "A label such as Rh1 counts that element's sites, in the structure's order.", "The formation energy is relative to hcp Sc (ferromagnetic in r²SCAN, unlike the real metal; the moments lower that metal by about 40 meV per Sc atom), hcp Mg, fcc Rh and α-Ga."], "caution": "Some of these results are doubtful; see the notes after them.", "values": {"formation_energy_eV_per_atom": -0.94, "energy_above_hull_meV_per_atom": 1, "cohesive_energy_eV_per_atom": 5.24, "band_gap_eV": 0.0, "states_at_fermi_level_per_eV_per_atom": 0.34, "unenhanced_sommerfeld_coefficient_mJ_per_K2_per_mol_of_atoms": 0.81, "density_g_per_cm3": 8.14, "volume_Å3_per_atom": 15.2, "magnetic_order": "none", "dimensions_of_bonding": 3, "is_polar": false, "nearest_neighbours_Å": {"Sc–Rh": 2.64, "Rh–Ga": 2.65, "Mg–Rh": 2.72}, "neighbours": {"Sc": "8 Rh at 2.64 to 2.77 Å, 3 Ga at 3.11 Å and 3 Mg at 3.13 Å", "Mg": "8 Rh (6 at 2.72 and 2 at 2.74 Å) and 6 Sc at 3.13 Å", "Rh1": "4 Sc (1 at 2.64 and 3 at 2.71 Å), 3 Ga at 2.69 Å, 1 Mg at 2.74 Å and 6 Rh (3 at 3.08 and 3 at 3.12 Å)", "Rh2": "1 Ga at 2.65 Å, 4 Sc (3 at 2.69 and 1 at 2.77 Å), 3 Mg at 2.72 Å and 6 Rh (3 at 3.12 and 3 at 3.18 Å)", "Ga": "8 Rh (2 at 2.65 and 6 at 2.69 Å) and 6 Sc at 3.11 Å"}, "lowest_mixture_of_other_formulas": [{"formula": "Sc2MgRh3", "space_group": "P-3m1", "share_of_atoms": 0.5, "formation_energy_eV_per_atom": -0.94, "structure_is_by_analogy": true}, {"formula": "ScMgRh4Ga2", "space_group": "P4/mmm", "share_of_atoms": 0.333, "formation_energy_eV_per_atom": -0.896, "structure_is_from": "OQMD"}, {"formula": "ScRh2Ga", "space_group": "Fm-3m", "share_of_atoms": 0.167, "formation_energy_eV_per_atom": -1.038, "structure_is_from": "the Materials Project"}], "energy_above_that_mixture_meV_per_atom": 1}, "structure": {"cell": {"a": 4.414, "c": 21.613}, "sites": [["Sc", "6c", 0, 0, 0.2491], ["Mg", "3a", 0, 0, 0], ["Rh", "6c", 0, 0, 0.1268], ["Rh", "6c", 0, 0, 0.3772], ["Ga", "3b", 0, 0, 0.5]], "relaxed_in": "r²SCAN", "before_relaxation": {"source": "a calculated one from the Alexandria database", "space_group": "R-3m", "cell": {"a": 4.455, "c": 21.744}, "sites": [["Sc", "6c", 0, 0, 0.2493], ["Mg", "3a", 0, 0, 0], ["Rh", "6c", 0, 0, 0.1267], ["Rh", "6c", 0, 0, 0.3771], ["Ga", "3b", 0, 0, 0.5]]}}, "notes_on_the_results": {"notes": ["Another structure of this formula, one from OQMD in space group P4/mmm, lies 2 meV per atom below the crystal, which counts as a tie, and has nearly the same volume.", "No lower state came from starting with parallel spins."]}, "run_times": {"relaxation_and_ground_state": ["The learned potential PET-MAD, first guess at the structure, which DFT may not use (8 atoms): 14 s on 4 vCPUs (AMD EPYC).", "r²SCAN single point, 5 runs (8 atoms): from 7 s (256 k-points, light settings) to 12 s (864 k-points) on 4 vCPUs (AMD EPYC), summing to 49 s.", "r²SCAN relaxation (8 atoms, 338 k-points, 4 steps): 12 s on 4 vCPUs (AMD EPYC).", "r²SCAN relaxation (8 atoms, 864 k-points, 4 steps): 10 s on 16 vCPUs (AMD EPYC).", "r²SCAN single point with band energies (8 atoms, 392 k-points, bands at 180 k-points): 22 s on 4 vCPUs (AMD EPYC).", "Together these used 9.1 vCPU-minutes."]}}